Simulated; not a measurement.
{"title": "H* + H* → H₂(g), at two top atoms that face each other across a trough (Ga–H and N–H) on GaN(10-10)", "sort": "recombinative desorption", "process": "epitaxy on GaN from the vapour, or its doping, pretreatment or contamination", "equation": "H* + H* → H₂(g)", "surface": "GaN(10-10): the unreconstructed m-plane. It is clean but for the reacting site. The site is two top atoms that face each other across a trough (Ga and N), which each bear H. In the equation, * marks a group on the surface.", "series": [{"series": "recombinative desorption, as the site changes (reaction: H* + H* → H₂(g); crystal: GaN; face: (10-10); cover of the other sites: none)", "what_changes": "the site", "here": "at two top atoms that face each other across a trough (Ga–H and N–H)"}, {"series": "recombinative desorption, as the reaction changes (crystal: GaN; face: (10-10); cover of the other sites: none; site: two top atoms that face each other across a trough)", "what_changes": "the reaction", "here": "H* + H* → H₂(g), at two top atoms that face each other across a trough (Ga–H and N–H)"}, {"series": "recombinative desorption, as the crystal changes (reaction: H* + H* → H₂(g); face: (10-10); cover of the other sites: none; site: two top atoms that face each other across a trough)", "what_changes": "the crystal", "here": "GaN, at two top atoms that face each other across a trough (Ga–H and N–H)"}], "method": {"slab": "The slab has 6 atomic layers, and was built at the bulk's r²SCAN+rVV10 lattice constants. Its lowest two layers are held, as is the underside's ending of H. The top's reconstruction and cover were chosen, and weren't tested against others. For this record DFT relaxed all but the 48 held atoms of the slab's 114 (Ga₄₈N₄₈H₁₈), in a periodic cell of 12.71 by 10.35 Å at 90° (1.32 nm²) that is 22.5 Å high.", "dft": "Plane-wave PAW DFT in our DFT code, with a cutoff of 510 eV (around which the plane waves fade out), a 2×2 mesh of k-points shifted from Γ by 0.5 and 0.5 of a step, Gaussian smearing of 0.02 eV and a dipole correction. Each gas is one molecule in a box, at the same cutoff. Structures were converged on r²SCAN+rVV10's own forces, to 0.03 eV/Å unless a doubt says otherwise, by our optimiser, in which a learned potential only chooses the next point. Each energy is then a single point with a search for lower electronic states, magnetic ones included. The values in HSE06-D3(BJ), rev-vdW-DF2, RPBE and ωB97M-V are such single points on r²SCAN+rVV10's structures, and not those methods' own minima or saddles. RPBE has no dispersion term, so can put a state that dispersion binds, as it does a large adsorbed molecule, far too high. The values on a finer k-mesh are single points on the same structures. VASP 6.6.1 repeated r²SCAN+rVV10's single points, with its own PAW datasets and a cutoff of 600 eV.", "search": "Paths were searched with the potential PET-MAD (PET-MAD-S 1.6, learned from r²SCAN without spin), with D3(BJ) added. From 1 choice of reacting atoms it relaxed 95 poses with the bonds half made, tried to climb from 1 of them to saddles, and drove the bonds from 10 other starts, and found 11 paths, repeats included. One of the lowest paths was then tried in DFT. Each saddle has a negative curvature in DFT, and was followed down on both sides. A lower path, or another reaction altogether, may exist.", "zero_point_terms": "They are harmonic, from the vibrations of 10 atoms at and around the reacting bonds, with all the others held. Each is for r²SCAN+rVV10's own states, and needn't suit a method whose value is between others.", "warnings": "The optimiser's points go through the program's interface for dynamics, which can warn of a trajectory's energy whenever the search jumps to an unrelated structure. A real change of electronic state at a given structure shows against its single point, and is then listed as a doubt."}, "known_errors": ["This sort of step missed our check against measurements. Against 6 measured barriers to the desorption of H₂ from Si, Ge and diamond, and of HCl and HBr from Ge, with zero-point terms added and the lowest of our mechanisms for each, r²SCAN+rVV10 was off by 0.33 eV on average (15% of their mean size), and too high in 4. On the same structures the error was 0.34 eV (15%) in HSE06-D3(BJ), 0.43 eV (19%) in rev-vdW-DF2, 0.49 eV (21%) in RPBE. Of 8 differences over 0.3 eV between those cases, r²SCAN+rVV10 had the right sign in 8, and was off by 0.63 eV (39%) on average. Most of the references rest on desorption peaks with an assumed prefactor, and are uncertain by about 15%. The largest misses, on diamond, are each for one mechanism. ", "In 94 random steps of this kind, a second search with two to four times the tries found a path more than 0.1 eV lower, or one with no barrier, in 6, where barriers averaged 1.0 eV. Six slower ones hadn't ended, and neither search can find a mechanism that wasn't among its routes.", "On our structures, mostly of non-metals, VASP's single points repeated 133 of r²SCAN+rVV10's barriers to 0.008 eV on average (1% of their mean size), and 159 reaction energies to 0.012 eV (1%). A finer k-mesh moved such values by under 0.01 eV on average (under 1%), and by 0.17 eV at most.", "Energies are electronic ones, extrapolated to no smearing, with no zero-point, thermal or entropy terms and no spin–orbit coupling. They hold for this slab and coverage, and the slab's size wasn't varied for this case."], "reacting_bonds": {"site_and_mechanism": "the two groups join and leave", "bonds_to_form": ["H113–H114"], "bonds_to_break": ["Ga2–H113", "N14–H114"]}, "outcome": "One saddle was found on the path. The path's largest rise is from the surface before the step to the products apart.", "values": [{"quantity": "barrier", "definition": "The energy of the saddle less that of the surface before the step.", "eV": {"r²SCAN+rVV10": 1.4, "HSE06-D3(BJ)": 1.46, "rev-vdW-DF2": 1.31, "RPBE": 1.35, "ωB97M-V": 1.61, "r²SCAN+rVV10 on a finer k-mesh": 1.4, "r²SCAN+rVV10 in VASP": 1.39}, "agreement": "The slab's 4 methods with dispersion span 0.30 eV, or 21% of r²SCAN+rVV10's value.", "zero_point_term_to_add_eV": {"r²SCAN+rVV10": -0.12}}, {"quantity": "reverse barrier", "definition": "The energy of the saddle less that of the path's end.", "eV": {"r²SCAN+rVV10": 0.12, "HSE06-D3(BJ)": 0.13, "rev-vdW-DF2": 0.13, "RPBE": 0.19, "ωB97M-V": 0.27, "r²SCAN+rVV10 on a finer k-mesh": 0.12, "r²SCAN+rVV10 in VASP": 0.12}, "agreement": "The slab's 4 methods with dispersion span 0.15 eV, or 125% of r²SCAN+rVV10's value.", "zero_point_term_to_add_eV": {"r²SCAN+rVV10": 0.01}}, {"quantity": "largest rise", "definition": "Each method's own largest rise from one state to a later one, between the reactants and the products, among the states that it calculated. In r²SCAN+rVV10 it's from the surface before the step to the products apart.", "eV": {"r²SCAN+rVV10": 1.44, "HSE06-D3(BJ)": 1.52, "rev-vdW-DF2": 1.31, "RPBE": 1.35, "ωB97M-V": 1.61, "r²SCAN+rVV10 on a finer k-mesh": 1.44, "r²SCAN+rVV10 in VASP": 1.43}, "agreement": "The slab's 4 methods with dispersion span 0.30 eV, or 21% of r²SCAN+rVV10's value.", "zero_point_term_to_add_eV": {"r²SCAN+rVV10": -0.23}}, {"quantity": "reaction energy", "definition": "The energy of the products apart less that of the surface before the step. It's negative where the step releases energy. The surface after is the lowest of 2 relaxed forms.", "eV": {"r²SCAN+rVV10": 1.44, "HSE06-D3(BJ)": 1.52, "rev-vdW-DF2": 1.29, "RPBE": 1.12, "ωB97M-V": 1.52, "r²SCAN+rVV10 on a finer k-mesh": 1.44, "r²SCAN+rVV10 in VASP": 1.43}, "agreement": "The slab's 4 methods with dispersion agree on the sign, and span 0.23 eV, or 16% of r²SCAN+rVV10's value. RPBE, without dispersion, has the same sign as r²SCAN+rVV10.", "zero_point_term_to_add_eV": {"r²SCAN+rVV10": -0.23}}, {"quantity": "reaction energy before anything leaves", "definition": "The energy of the path's end less that of the surface before the step.", "eV": {"r²SCAN+rVV10": 1.28, "HSE06-D3(BJ)": 1.34, "rev-vdW-DF2": 1.18, "RPBE": 1.16, "ωB97M-V": 1.34, "r²SCAN+rVV10 on a finer k-mesh": 1.28, "r²SCAN+rVV10 in VASP": 1.27}, "agreement": "The slab's 4 methods with dispersion agree on the sign, and span 0.16 eV, or 13% of r²SCAN+rVV10's value. RPBE, without dispersion, has the same sign as r²SCAN+rVV10.", "zero_point_term_to_add_eV": {"r²SCAN+rVV10": -0.12}}, {"quantity": "desorption energy of what leaves", "definition": "The energy of the products apart less that of the path's end. It includes the surface's relaxation afterwards, and no barrier to it was searched for.", "eV": {"r²SCAN+rVV10": 0.17, "HSE06-D3(BJ)": 0.19, "rev-vdW-DF2": 0.11, "RPBE": -0.04, "ωB97M-V": 0.18, "r²SCAN+rVV10 on a finer k-mesh": 0.17, "r²SCAN+rVV10 in VASP": 0.16}, "agreement": "The slab's 4 methods with dispersion agree on the sign, and span 0.08 eV, or 47% of r²SCAN+rVV10's value. RPBE, without dispersion, has the opposite sign to r²SCAN+rVV10.", "zero_point_term_to_add_eV": {"r²SCAN+rVV10": -0.1}}], "rate_constants": {"about": "log₁₀ of rates in s⁻¹ over one saddle at one site, by harmonic transition-state theory. Each takes its method's energies, and r²SCAN+rVV10's quantum vibrations of the atoms that the zero-point terms cover, with those under 50 cm⁻¹ raised to that. The spread is that of the methods with dispersion. It isn't the whole error, since tunnelling, other paths, anharmonic motion and the other atoms' entropy are left out. None is given where a barrier is too low for the theory, or from a molecule that the method binds by under 3kT. They haven't been checked against measurements, and aren't rates of growth or etching.", "tables": [{"of": "From the surface before the step over the saddle.", "rates": [{"celsius": 700, "log10_per_second": {"r²SCAN+rVV10": 6.3, "HSE06-D3(BJ)": 5.9, "rev-vdW-DF2": 6.7, "RPBE": 6.5, "ωB97M-V": 5.2}, "spread_in_decades": 1.5}, {"celsius": 900, "log10_per_second": {"r²SCAN+rVV10": 7.4, "HSE06-D3(BJ)": 7.1, "rev-vdW-DF2": 7.8, "RPBE": 7.6, "ωB97M-V": 6.5}, "spread_in_decades": 1.3}, {"celsius": 1100, "log10_per_second": {"r²SCAN+rVV10": 8.3, "HSE06-D3(BJ)": 8.0, "rev-vdW-DF2": 8.6, "RPBE": 8.4, "ωB97M-V": 7.5}, "spread_in_decades": 1.1}]}]}, "states": {"about": "All of these are r²SCAN+rVV10's, unless a key names another method. An atom's number is its place in the cell, and a bonded neighbour is any atom within about 1.3 times the sum of the covalent radii, which at a saddle can be a mere contact. Energies count from the surface before the step, with any arriving gas far away. An imaginary wavenumber is from DFT's curvature along a direction that the optimiser's model gave, so its size is a lower limit. Stiff vibrations are the harmonic ones above 1300 cm⁻¹, of the atoms around the reacting bonds alone. A slab's gap and edges are those of the whole thin slab at its k-points, surface states and underside included, so they aren't the material's own. Those points omit Γ, so they can overstate even the slab's gap, and serve only to compare states. Where a molecule has no bound empty level, its LUMO is a state of its box. The dipole is the whole cell's, and is positive where its positive end is on top.", "in_order": [{"state": "the surface before the step", "is": "a minimum", "energy_eV": 0.0, "lengths_Å": {"H113–H114": 2.39, "Ga2–H113": 1.56, "N14–H114": 1.02}, "stiff_vibrations_per_cm": [1892, 3457], "bonded_neighbours_Å": {"Ga2": "H113 1.56, N6 1.88, N23 2.03, N22 2.03", "N14": "H114 1.02, Ga10 1.89, Ga19 1.98, Ga18 1.98", "H113": "Ga2 1.56", "H114": "N14 1.02"}, "bader_charges_e": {"Ga2": 1.51, "N14": -1.48, "H113": -0.42, "H114": 0.4}, "gap_eV": {"r²SCAN+rVV10": 2.09, "HSE06-D3(BJ)": 2.92}, "band_edges_from_the_vacuum_eV": {"r²SCAN+rVV10": {"highest_filled": -5.37, "lowest_empty": -3.28}, "HSE06-D3(BJ)": {"highest_filled": -5.79, "lowest_empty": -2.88}}, "dipole_e_Å": 0.17}, {"state": "the path's start", "is": "a minimum", "energy_eV": 0.0, "lengths_Å": {"H113–H114": 2.4, "Ga2–H113": 1.57, "N14–H114": 1.02}}, {"state": "the saddle", "is": "a saddle", "energy_eV": 1.4, "lengths_Å": {"H113–H114": 0.87, "Ga2–H113": 1.91, "N14–H114": 1.63}, "angles_deg": {"Ga2–H113–H114": 104, "N14–H114–H113": 166}, "imaginary_wavenumber_per_cm": 458, "stiff_vibrations_per_cm": [2466], "bonded_neighbours_Å": {"Ga2": "N6 1.83, N23 1.93, N22 1.93, H113 1.91", "N14": "Ga10 1.84, Ga18 1.92, Ga19 1.92", "H113": "H114 0.87, Ga2 1.91", "H114": "H113 0.87"}, "bader_charges_e": {"Ga2": 1.59, "N14": -1.55, "H113": -0.3, "H114": 0.27}, "gap_eV": {"r²SCAN+rVV10": 2.57, "HSE06-D3(BJ)": 3.41}, "dipole_e_Å": 0.19}, {"state": "the path's end", "is": "a minimum", "energy_eV": 1.28, "lengths_Å": {"H113–H114": 0.76, "Ga2–H113": 2.38, "N14–H114": 2.54}, "stiff_vibrations_per_cm": [4165], "bonded_neighbours_Å": {"Ga2": "N6 1.81, N22 1.90, N23 1.90", "N14": "Ga10 1.81, Ga19 1.89, Ga18 1.89", "H113": "H114 0.76", "H114": "H113 0.76"}, "bader_charges_e": {"Ga2": 1.59, "N14": -1.59, "H113": -0.04, "H114": 0.05}, "gap_eV": {"r²SCAN+rVV10": 2.68, "HSE06-D3(BJ)": 3.51}, "dipole_e_Å": 0.22}, {"state": "the surface after the step", "is": "a minimum", "bonded_neighbours_Å": {"Ga2": "N6 1.81, N22 1.90, N23 1.90", "N14": "Ga10 1.81, Ga19 1.88, Ga18 1.88"}, "bader_charges_e": {"Ga2": 1.55, "N14": -1.59}, "gap_eV": {"r²SCAN+rVV10": 2.66, "HSE06-D3(BJ)": 3.49}, "band_edges_from_the_vacuum_eV": {"r²SCAN+rVV10": {"highest_filled": -5.93, "lowest_empty": -3.26}, "HSE06-D3(BJ)": {"highest_filled": -6.32, "lowest_empty": -2.84}}, "dipole_e_Å": 0.14}, {"state": "the leaving gas", "is": "a molecule of H₂", "lengths_Å": {"H113–H114": 0.74}, "stiff_vibrations_per_cm": [4428], "bonded_neighbours_Å": {"H113": "H114 0.74", "H114": "H113 0.74"}, "bader_charges_e": {"H113": 0.0, "H114": 0.0}, "homo_lumo_gap_eV": {"r²SCAN+rVV10": 10.91, "HSE06-D3(BJ)": 11.49}}]}, "structures": {"about": "Positions in Å of the reacting groups and the atoms that hold them, with the vacuum along +z. The slab is periodic in its plane, so two bonded atoms may be printed a cell apart. The minima and saddles are r²SCAN+rVV10's.", "the path's start": "Ga2 4.77 2.65 14.06; N6 4.77 4.52 13.88; Ga10 4.77 -2.58 13.61; N14 4.77 -0.71 13.88; Ga18 3.12 0.01 13.03; Ga19 6.41 0.01 13.03; N22 3.20 1.93 13.00; N23 6.33 1.93 13.00; H113 4.76 1.92 15.45; H114 4.76 -0.40 14.85", "the saddle": "Ga2 4.77 2.65 13.79; N6 4.77 4.48 13.92; Ga10 4.77 -2.43 13.66; N14 4.77 -0.61 13.90; Ga18 3.15 -0.03 13.04; Ga19 6.38 -0.03 13.04; N22 3.17 1.91 12.98; N23 6.36 1.91 12.98; H113 4.77 1.45 15.28; H114 4.77 0.66 14.92", "the path's end": "Ga2 4.77 2.72 13.67; N6 4.77 4.52 13.90; Ga10 4.77 -2.45 13.63; N14 4.77 -0.66 13.90; Ga18 3.18 -0.04 13.08; Ga19 6.35 -0.04 13.08; N22 3.18 1.91 13.00; N23 6.35 1.91 13.00; H113 4.77 1.92 15.91; H114 4.77 1.24 15.59"}, "run_times": ["relaxations with the learned potential PET-MAD and D3(BJ) (114 atoms): 39 s on 8 vCPUs (AMD EPYC).", "search for the step's paths with the learned potential PET-MAD and D3(BJ) (114 atoms): 377 s on 16 vCPUs (Intel Xeon).", "r²SCAN+rVV10 relaxation in our DFT code, with the learned potential PET-MAD choosing the steps, 3 runs (112 to 114 atoms): 53 to 102 s each on 16 vCPUs (AMD EPYC, Intel Xeon).", "r²SCAN+rVV10 single point in our DFT code, with a search for lower electronic states, 7 runs (112 to 114 atoms): 89 to 339 s each on 16 vCPUs (AMD EPYC, Intel Xeon).", "r²SCAN+rVV10 search for saddles and their ends in our DFT code, with the learned potential PET-MAD choosing the steps (114 atoms): 502 s on 16 vCPUs (Intel Xeon).", "r²SCAN+rVV10 relaxation of a molecule in our DFT code, with the learned potential PET-MAD choosing the steps (2 atoms): 30 s on 8 vCPUs (Intel Xeon).", "r²SCAN+rVV10 single point of a molecule in our DFT code, with a search for lower electronic states, 2 runs (2 atoms): 53 to 115 s each on 8 vCPUs (Intel Xeon).", "rev-vdW-DF2 single point of a molecule in our DFT code, with a search for lower electronic states (2 atoms): 76 s on 8 vCPUs (Intel Xeon).", "RPBE single point of a molecule in our DFT code, with a search for lower electronic states (2 atoms): 15 s on 8 vCPUs (Intel Xeon).", "HSE06-D3(BJ) single point of a molecule in our DFT code, with a search for lower electronic states (2 atoms): 27 s on 8 vCPUs (Intel Xeon).", "ωB97M-V single point of a molecule in our DFT code, with a search for lower electronic states (2 atoms): 63 s on 8 vCPUs (Intel Xeon).", "rev-vdW-DF2 single point in our DFT code, with a search for lower electronic states (114 atoms): 117 s on 16 vCPUs (Intel Xeon).", "RPBE single point in our DFT code, with a search for lower electronic states (114 atoms): 88 s on 16 vCPUs (AMD EPYC).", "HSE06-D3(BJ) single point in our DFT code, with a search for lower electronic states (114 atoms): 657 s on 16 vCPUs (AMD EPYC).", "ωB97M-V single point in our DFT code, with a search for lower electronic states (114 atoms): 2,346 s on 16 vCPUs (AMD EPYC).", "r²SCAN+rVV10 single point in our DFT code, with a search for lower electronic states (114 atoms): 323 s on 32 vCPUs (AMD EPYC 9755).", "rev-vdW-DF2 single points on 3 structures in our DFT code, with a search for lower electronic states (114 atoms): 249 s on 16 vCPUs (AMD EPYC).", "RPBE single points on 3 structures in our DFT code, with a search for lower electronic states (114 atoms): 408 s on 16 vCPUs (Intel Xeon).", "HSE06-D3(BJ) single points on 3 structures in our DFT code, with a search for lower electronic states (114 atoms): 3,141 s on 16 vCPUs (Intel Xeon).", "ωB97M-V single points on 3 structures in our DFT code, with a search for lower electronic states (114 atoms): 10,740 s on 16 vCPUs (Intel Xeon).", "r²SCAN+rVV10 single points on 3 structures in our DFT code, with a search for lower electronic states (114 atoms): 997 s on 32 vCPUs (Intel Xeon).", "r²SCAN+rVV10 force constants by finite differences in our DFT code, 4 runs (112 to 114 atoms): 665 to 2,107 s each on 16 vCPUs (AMD EPYC, Intel Xeon).", "r²SCAN+rVV10 force constants by finite differences in our DFT code (2 atoms): 157 s on 8 vCPUs (Intel Xeon)."]}